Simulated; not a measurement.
{"formula": "MgFe4(PO4)4", "space_group": "P-1", "property": "orbital make-up of the electronic states", "method": {"name": "r²SCAN+U (U = 2.5 eV on Fe), with Löwdin's projections of the states", "program": "our DFT code", "known_error": "In our tests on eleven compounds of Cr to Ni, VASP's U, which acts on other orbitals than our DFT code's, gave the d states 1 to 9 points more of the valence edge, in one made the lowest empty state another band's, and moved the d states' centre up by up to 0.4 eV and the anion's p down by up to 0.6 in the five where those were compared, while another choice of orbitals often changes a share by 10 to 60% of itself."}, "notes": ["Our DFT code projects the states on free atoms' orbitals, made orthogonal by Löwdin's method, and our own script averages over energy, so counts and shares are approximate.", "A shell's centre is the mean energy of the middle 80% of its filled states, over all its element's atoms, and its marks are the means around their 10% and 90% points. Its count includes its share of the bonds, so a formally empty shell has one too.", "What a shell has below the lowest energy that is counted, as in the 2s bands of N, O and F, is left out, so its count can be short.", "Energies are from the valence-band top, and states are counted down to −12 eV. A shell may have gaps between its marks, so its centre is a mean and needn't be a level. Weight in a distant band can pull a mark far out, and the centre too.", "The U lowers the filled states of the shell that it acts on and raises the empty ones, so these figures depend on its size.", "The shares of the highest filled and the lowest empty state are means over any states that are degenerate with them. Those within 0.3 eV can differ, since a flatter band nearby can outweigh that state.", "The rest of the states lies in shells that aren't named, such as most elements' outer s, or in no orbital, as between the atoms. Most metals' empty p shells aren't projected on, so their neighbours' counts and shares take in part of that weight.", "The remaining notes are on the crystal's structure and ground state.", "In our tests on oxides, the gap in r²SCAN with a U missed measured ones by 0.5 eV on average, and was about as often too wide as too narrow.", "r²SCAN+U can choose the wrong magnetic order, or give one to a crystal that really has none."], "caution": "The crystal's structure or ground state is in some doubt; see the notes after the results.", "values": {"filled_shells": {"Fe 3d": {"electrons_per_atom": 5.9, "centre_eV": -4.86, "lower_mark_eV": -8.1, "upper_mark_eV": -1.1}, "P 3p": {"electrons_per_atom": 1.0, "centre_eV": -6.14, "lower_mark_eV": -8.0, "upper_mark_eV": -3.4}, "O 2p": {"electrons_per_atom": 5.1, "centre_eV": -4.0, "lower_mark_eV": -7.8, "upper_mark_eV": -1.6}}, "shares_within_0.3_eV_of_the_valence_band_top_percent": {"Fe 3d": 85, "O 2p": 11, "the rest": 3}, "shares_within_0.3_eV_of_the_conduction_band_bottom_percent": {"Fe 3d": 86, "O 2p": 11, "P 3p": 1, "the rest": 2}, "shares_of_the_highest_filled_state_percent": {"Fe 3d": 84, "O 2p": 13, "the rest": 3}, "shares_of_the_lowest_empty_state_percent": {"Fe 3d": 85, "O 2p": 12, "P 3p": 1, "the rest": 2}}, "structure": {"cell": {"a": 5.126, "b": 8.257, "c": 8.671, "alpha": 85.71, "beta": 89.14, "gamma": 77.56}, "sites": [["Mg", "1a", 0, 0, 0], ["Fe", "2i", 0.1239, 0.635, 0.0632], ["Fe", "2i", 0.4448, 0.808, 0.5237], ["P", "2i", 0.1113, 0.1974, 0.6409], ["P", "2i", 0.4046, 0.2396, 0.1197], ["O", "2i", 0.0401, 0.172, 0.8116], ["O", "2i", 0.1409, 0.7447, 0.4564], ["O", "2i", 0.2563, 0.1022, 0.117], ["O", "2i", 0.2408, 0.3996, 0.0265], ["O", "2i", 0.2978, 0.3192, 0.6151], ["O", "2i", 0.2865, 0.0373, 0.5773], ["O", "2i", 0.315, 0.7991, 0.9541], ["O", "2i", 0.4336, 0.2933, 0.2844]], "relaxed_in": "r²SCAN+U (U = 2.5 eV on Fe)", "starting_structure": "a calculated one from the Alexandria database"}, "ground_state": {"method": "r²SCAN+U", "program": "our DFT code", "energy_above_hull_meV_per_atom": 86, "magnetic_order": "antiferromagnetic"}, "notes_on_the_results": {"notes": ["The remaining notes are on the crystal's structure and ground state.", "The electrons with a U may settle in several states, and this is the lowest that a search found in this cell."]}, "run_times": {"this_property": ["Our DFT code, r²SCAN+U single point with density of states (25 atoms, 45 k-points, 539-point k-mesh for the density of states, spin-polarised): 9.3 min on 16 vCPUs (AMD EPYC)."]}}